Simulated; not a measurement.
{"formula": "HoFe2Ge2", "space_group": "I4/mmm", "property": "phonon-limited electrical resistivity", "method": {"name": "An attempt at harmonic phonons and their coupling to each spin's electrons by linear response in PBEsol, without spin–orbit coupling, and then at the Boltzmann equation with the spins held as they came out, whose result our own script scales to the converged plasma energies", "program": "our DFT code"}, "notes": ["Magnons and disorder of the spins are left out. They add to the resistivity and mix the two spins' currents, the more so the nearer the ordering temperature is, which isn't calculated here. The 4f electrons of Ho are held in the core, so their moments neither scatter the carriers here nor count in telling which spin is the majority.", "These numbers are for spins that are held in order, which can itself make directions differ. If the real crystal orders only below 300 K, or not at all, then at 300 K its current isn't polarised, and any disordered moments may scatter more than the phonons do.", "It's in PBEsol since we don't run r²SCAN's linear response on magnets.", "The remaining notes are on the crystal's structure and ground state.", "Ho is calculated as trivalent, with its 4f electrons held in the core, so their moment and levels are left out. Its PAW file is pslibrary's, regenerated with an added f projector that was set by agreement with VASP.", "r²SCAN can give a metal moments that are too large, or that the real one lacks, and can choose the wrong order."], "caution": "Some of these results are doubtful; see the notes after them.", "structure": {"cell": {"a": 3.899, "c": 10.855}, "sites": [["Ho", "2a", 0, 0, 0], ["Fe", "4d", 0, 0.5, 0.25], ["Ge", "4e", 0, 0, 0.3864]], "relaxed_in": "r²SCAN", "starting_structure": "a calculated one from the Materials Project"}, "values": {"resistivity_300K_microohm_cm": null}, "measured": ["The measured Néel temperature of its Ho atoms is 1.1 K, from the heat capacity, on a single crystal (Avila et al., arXiv:cond-mat/0305173, 2003). The calculation holds the 4f electrons of Ho in the core, and so leaves out their moments.", "The measured resistivity is 260 μΩ cm, in the basal plane, at 300 K, on a single crystal (Avila et al., arXiv:cond-mat/0305173, 2003).", "A measured resistivity includes scattering by defects, and in a magnet by spins."], "ground_state": {"method": "r²SCAN", "program": "our DFT code", "energy_above_hull_meV_per_atom": 0, "magnetic_order_without_4f_moments": "ferromagnetic"}, "notes_on_the_results": {"notes": ["No value is given. PBEsol loses or turns 76% of its moments, so the response would be of another state than the ground state's. Either state may be the real one.", "The run's numbers follow all the same. They may be far off.", "Our DFT code relaxed the crystal again in PBEsol, starting from the ground state's magnetic order, where its volume is 7.1% smaller, its cell's proportions change by 9% and its atoms move by up to 0.15 Å. The moments within its atoms' spheres are 75% below the ground state's, and its net moment is 1.28 μB per formula unit, against the ground state's 5.27. Linear response gave its harmonic phonons and their coupling to each spin's electrons, on a mesh that stands for a supercell 11 Å wide.", "With the spins held as they came out, the Boltzmann equation gives a perfect crystal 74.0 μΩ cm from phonons at 300 K, as the inverse of its mean conductivity. It is 111 in the plane of a and b, and 44.3 along c. The mean free path, weighted by the current, is 2.56 nm. That is so short that a real crystal's resistivity would begin to saturate.", "Carriers, in PBEsol: those of the majority spin have a plasma energy of 3.06 eV and 0.21 states per eV per atom, with λ = 0.65 and λ_tr = 0.75. Those of the minority have a plasma energy of 2.46 eV and 0.90 states per eV per atom, with λ = 2.19 and λ_tr = 2.51. λ_tr counts each collision by how much it turns the current.", "By Ziman's formula, each spin's conductivity goes as its plasma energy squared over λ_tr. If only phonons scatter, and no collision flips a spin, the current's spin polarisation is then +68%.", "By Drude's formula, the resistivity is scaled from the plasma energies on the Fermi surface's mesh to the converged ones. On half as many points along each axis of that mesh, it differs by up to 1%. For any spin that carries much of the current, the full mesh's density of states is within 3% of the converged one. The phonons' own mesh wasn't refined. At q = (0.5, 0, 0.5) in the reciprocal axes of the cell that is given, where a distortion would double the primitive cell, the phonons are merely interpolated, so an instability there could be missed."], "on_the_method": {"known_error": "It leaves out magnons and disorder of the spins, and in our tests it gave 0.24 to 0.79 times the measured resistivities of seven magnets that are ordered at 300 K, and Fe's current a polarisation of 21%, against 77% measured in a film (arXiv:2412.20531), but no crystal in those tests has 4f moments. Those runs had passed the checks that this one failed."}}, "run_times": {"this_property": ["Our DFT code, PBEsol single point, 2 runs (5 atoms, spin-polarised): 6 s (128 k-points) and 26 s (1,125 k-points) on 4 vCPUs (Intel Xeon).", "Our DFT code, PBEsol relaxation, 2 runs (5 atoms, 512 k-points, spin-polarised): 16 s (2 steps) and 71 s (9 steps) on 4 vCPUs (AMD EPYC).", "Our DFT code, PBEsol DFPT electron–phonon coupling with its ground state and Boltzmann resistivity (5 atoms, 432 k-points, 16-point q-mesh, 8,192-point fine k- and q-mesh, spin-polarised): 10 min on 60 vCPUs (Intel Xeon).", "Together these used 11 vCPU-hours."]}}